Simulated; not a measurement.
{"formula": "ZnS", "space_group": "F-43m", "property": "a dopant's or impurity's charge states, levels and formation energy", "of": {"defect": "interstitial Li"}, "series": ["Guests between the atoms in ZnS (F-43m)", "Li between the atoms in different crystals"], "results": {"r²SCAN": {"method": {"name": "r²SCAN supercell at one k-point, searched from several starting structures in PBEsol, corrected for its size, and set against HSE06's band edges, with the energies of the states that are stable or nearly so from a larger supercell of 128 atoms", "program": "VASP 6.6.1 for the supercells and the alignment of the band edges, and our DFT code for the host's permittivities, gap in HSE06 and competing phases, with our own scripts for the search, the relaxations and the size correction", "known_error": "As it's run here, against 10 measured levels of interstitials (all in Si or Ge), this method was 0.08 eV off on average, or 7% of the gap (18% at worst), where guessing mid-gap is 27% off. Any that it didn't find in the gap (2) count as at its edge. That passed our mark. The tests of the method as it's run here weren't blind: the calculation, and our rules for which values count, were refined after results on those cases had been seen, though nothing was fitted to them. Formation energies were checked only for 8 interstitial 3d metals in Si, and were 0.43 eV (16%) from measured ones on average, and mostly too low.", "formation_energies": "They are VASP's, all lowered by 0.01 eV, which is our DFT code's difference from it on single points at a charge of +1, each with its own elements. That is because VASP's PAW files here are lighter."}, "values": {"host_band_gap_in_HSE06_eV": 3.38, "stable_charges": [1, 0], "transition_levels": [{"charges": "+1/0", "rests_on": "a hydrogen-like model with r²SCAN's band mass", "above_valence_band_eV": 3.34, "below_conduction_band_eV": 0.04, "kind": "shallow donor"}], "formation_energy_with_fermi_level_at_valence_band_top_eV": {"+1": -1.2, "0": 2.14}, "formation_energy_with_fermi_level_in_mid_gap_eV": 0.49, "growth_for_these_energies": {"favours_the_defect": "most", "chemical_potentials_from_elements_at_0_K_eV": {"Li": -1.28}, "in_equilibrium_with": ["elemental Zn", "solid Li₂S from the Materials Project"]}}, "bader_charges": {"method": "Bader's partition of r²SCAN's density in our DFT code, on VASP's structures and spins, in units of e. They are usually much smaller than formal charges.", "by_the_cell's_charge": {"+1": {"guest": 0.87, "nearest_neighbours": [{"element": "Zn", "count": 6, "mean_charge": 0.96, "in_the_perfect_crystal": 0.97}, {"element": "S", "count": 4, "mean_charge": -1.06, "in_the_perfect_crystal": -0.97}]}}}, "second_code": {"method": "Our DFT code repeated the stable states in r²SCAN as single points on VASP's structures and spins, with its own PAW files and its own energies of the elements. It then searched each for a lower electronic state, with the spin free and the atoms held. The structures, the band edges, any change in a larger supercell and any hydrogen-like estimate are taken from the first calculation, so those aren't checked.", "formation_energy_from_the_elements_in_mid_gap": {"VASP_eV": -0.79, "dft_eV": -0.8, "difference_as_percent": -1.1}, "search_by_charge": {"+1": "It found no state more than 0.05 eV lower."}}}, "HSE06": {"method": {"name": "HSE06 supercell at one k-point, with the atoms relaxed from where r²SCAN left them after a search in PBEsol, and corrected for its size, with r²SCAN's changes of energy in a larger supercell of 128 atoms", "program": "Our DFT code, after the semilocal runs in VASP 6.6.1, with our own scripts for the search, the relaxations and the size correction", "known_error": "As it's run here, against 9 measured levels of interstitials (all in Si or Ge), this method was 0.13 eV off on average, or 12% of the gap (28% at worst), where guessing mid-gap is 26% off. Any that it didn't find in the gap (2) count as at its edge. That missed our pass mark, since it lacked over a fifth of the levels. It gave no value for 1 more. The tests of the method as it's run here weren't blind: the calculation, and our rules for which values count, were refined after results on those cases had been seen, though nothing was fitted to them."}, "values": {"host_band_gap_eV": 3.38, "stable_charges": [1, 0], "transition_levels": [{"charges": "+1/0", "rests_on": "a hydrogen-like model with r²SCAN's band mass", "above_valence_band_eV": 3.34, "below_conduction_band_eV": 0.04, "kind": "shallow donor"}]}}, "DD-RSH-CAM": {"method": {"name": "DD-RSH-CAM supercell at one k-point, with the atoms relaxed from where r²SCAN left them after a search in PBEsol, and corrected for its size, with r²SCAN's changes of energy in a larger supercell of 128 atoms", "program": "Our DFT code, after the semilocal runs in VASP 6.6.1, with our own scripts for the search, the relaxations and the size correction", "known_error": "As it's run here, against 9 measured levels of interstitials (all in Si or Ge), this method was 0.23 eV off on average, or 20% of the gap (54% at worst), and mostly too high, where guessing mid-gap is 26% off. Any that it didn't find in the gap (2) count as at its edge. That missed our pass mark, since it lacked over a fifth of the levels. It gave no value for 1 more. The tests of the method as it's run here weren't blind: the calculation, and our rules for which values count, were refined after results on those cases had been seen, though nothing was fitted to them."}, "values": {"host_band_gap_eV": 4.09, "stable_charges": [1, 0], "transition_levels": [{"charges": "+1/0", "rests_on": "a hydrogen-like model with r²SCAN's band mass", "above_valence_band_eV": 4.06, "below_conduction_band_eV": 0.04, "kind": "shallow donor"}]}}}, "agreement": "The functionals r²SCAN, HSE06 and DD-RSH-CAM agree that this defect can turn positive (a donor level), and that it is stable at a charge of +1 and 0. A level counts here however deep it is, and needn't dope the crystal. The one level that can be compared is (+1/0): r²SCAN, HSE06 and DD-RSH-CAM make it shallow by the same hydrogen-like model, and differ by under 1% of the gap. These results aren't independent: the hybrids start from r²SCAN's structures and spins, or from each other's, and try no other charge, and r²SCAN takes HSE06's band edges.", "formation_energy_from_the_elements_in_mid_gap": {"about": "The guest comes from its element at 0 K, and any atom that it replaces returns to its own, so no compound limits their chemical potentials. The Fermi level is in the middle of HSE06's gap, and each method has its own lowest charge there. The elements have r²SCAN's structures and magnetic orders in each method, but for weak moments and moves worth under 0.05 eV, and any change that r²SCAN found in a larger supercell is added in each. Unless it's noted otherwise, the r²SCAN and rev-vdW-DF2 values are VASP's, shifted by our DFT code's difference from it on single points in r²SCAN. The HSE06 value comes from the same code and supercells as its levels, with no dispersion forces. The rev-vdW-DF2 value comes from single points in VASP on r²SCAN's structures and spins, at each charge within 0.5 eV of the lowest in r²SCAN. HSE06's and rev-vdW-DF2's formation energies haven't been checked against measurements.", "r²SCAN": {"program": "VASP, shifted towards our DFT code", "charge": 1, "energy_eV": -0.8}, "HSE06": {"program": "our DFT code", "charge": 1, "energy_eV": -0.76, "by_charge_with_fermi_level_at_valence_band_top_eV": {"+1": -2.44}}, "rev-vdW-DF2": {"program": "VASP, shifted towards our DFT code", "charge": 1, "energy_eV": -0.72}, "agreement": {"on_the_sign": "they agree", "spread_eV": 0.08, "spread_as_percent_of_the_mean_size": 11}}, "explaining_quantities": {"about": "These are for the first supercell, and the charges that came out stable, except those whose energy is only an estimate. Each functional relaxes from the last one's structure, and stops once it's predicted to gain under 8 meV more (16 in r²SCAN, after its first step), so distances may be a few hundredths of an Å off its own minimum, or still the last one's. One k-point can split bonds that should be equal, by as much as 6% for a soft centre in a narrow gap, and so a splitting of that size doesn't show a real distortion. A guest's move off its site may be false too. Orbitals are Kohn–Sham ones at the supercell's one k-point, which misses the band edges, and count from that functional's own valence-band top with no correction for the cell's charge, so they aren't transition levels. The nearest atoms needn't all be bonded.", "host_band_edges_on_r²SCAN's_structure_with_the_mean_potentials_aligned": {"r²SCAN": {"valence_band_top_eV": 0.0, "conduction_band_bottom_eV": 2.7}, "HSE06": {"valence_band_top_eV": -0.45, "conduction_band_bottom_eV": 2.92}}, "host_static_permittivity_in_r²SCAN_principal_values": [8.5, 8.5, 8.5], "r²SCAN": {"moments_and_shares": "within VASP's atomic spheres", "by_charge": {"+1": {"no_atom_moved_in_this_functional": true, "nearest_atoms_Å": {"S": [2.33, 2.33, 2.35, 2.36], "Zn": [2.77, 2.78, 2.78, 2.79, 2.79, 2.81]}, "largest_move_of_a_host_atom_Å": 0.1, "the_cell's_moment_μB": 0, "highest_filled_orbital": {"eV": -0.14, "percent_on_the_guest": 0}, "lowest_empty_orbital": {"eV": 3.53, "percent_on_the_guest": 0}}}}, "HSE06": {"moments_and_shares": "Hirshfeld's and Voronoi's, in our DFT code", "by_charge": {"+1": {"nearest_atoms_Å": {"S": [2.31, 2.31, 2.33, 2.34], "Zn": [2.78, 2.79, 2.79, 2.8, 2.8, 2.81]}, "largest_move_of_a_host_atom_Å": 0.1, "the_cell's_moment_μB": 0, "highest_filled_orbital": {"eV": -0.17, "percent_on_the_guest": 0}, "lowest_empty_orbital": {"eV": 4.26, "percent_on_the_guest": 2}}}}, "DD-RSH-CAM": {"moments_and_shares": "Hirshfeld's and Voronoi's, in our DFT code", "by_charge": {"+1": {"nearest_atoms_Å": {"S": [2.3, 2.3, 2.32, 2.33], "Zn": [2.78, 2.79, 2.79, 2.8, 2.8, 2.81]}, "largest_move_of_a_host_atom_Å": 0.1, "the_cell's_moment_μB": 0, "highest_filled_orbital": {"eV": -0.19, "percent_on_the_guest": 0}, "lowest_empty_orbital": {"eV": 5.0, "percent_on_the_guest": 2}}}}}, "structure": {"host": {"relaxed_in": "r²SCAN", "relaxed_by": "our DFT code", "cell": {"a": 5.39}, "sites": [["Zn", "4a", 0, 0, 0], ["S", "4c", 0.25, 0.25, 0.25]], "starting_structure": "a measured one from the Crystallography Open Database"}, "defect_in_r²SCAN": {"supercell_vectors_Å": [[-8.085, 0.0, 8.085], [0.0, 8.085, 8.085], [-8.085, 8.085, 0.0]], "the_16_nearest_atoms_from_the_guest_by_charge_Å": {"+1": [["S", -1.35, 1.32, 1.36], ["S", 1.36, 1.32, -1.35], ["S", -1.34, -1.38, -1.35], ["S", 1.36, -1.38, 1.36], ["Zn", 0.01, 2.77, 0.0], ["Zn", 0.01, -0.02, -2.78], ["Zn", -2.78, -0.02, 0.01], ["Zn", 2.79, -0.02, 0.0], ["Zn", 0.0, -0.02, 2.79], ["Zn", 0.0, -2.81, 0.0], ["S", -1.35, 4.03, -1.36], ["S", 1.37, 4.03, 1.37], ["S", -4.05, 1.33, -1.35], ["S", -1.35, 1.33, -4.05], ["S", 4.06, 1.33, 1.36], ["S", 1.37, 1.33, 4.06]]}}}, "notes": {"on all the methods": ["Charges from +1 to −1 were calculated, in a supercell of 54 atoms whose images lie 11.4 Å apart. There, at one mean-value k-point, away from Γ, VASP relaxed 33 defect structures with PBEsol, and then, with r²SCAN, the best at each charge that the defect held. A relaxation stops, often at its first step in the second functional, once it is predicted to gain under 4 meV more in the first or 8 meV in the second (16 after its first step), and that gain is counted. One that runs out of steps may have up to 50 meV left. The size correction (after Kumagai and Oba) uses a static permittivity of 8.5. Of the structures in PBEsol, 24 began from random places, at a charge of +1. An earlier best structure at each such charge was also relaxed further in PBEsol, towards a tolerance of 0.2 meV. Where PBEsol left other forms near the best there, the lowest few were relaxed in r²SCAN too. That stage found no clearly lower state that is counted.", "Only its likeliest places and some random ones were calculated, so a lower one may have been missed.", "A guest that takes a host atom's site, and leaves that atom between the others, can count as this defect too, but the search often misses such forms. The values aren't compared with those of the two as separate defects, which may cost less.", "Only the nearest neighbours are listed, so longer bonds may be left out.", "Every value leaves out spin–orbit coupling, which in r²SCAN narrows the host's gap by 0.02 eV (1%).", "The host was relaxed with its symmetry kept. On a coarser k-mesh that both codes took, VASP's gap with the supercell's PAW files differs from our DFT code's in HSE06 by −0.023 eV (−0.7%), and in DD-RSH-CAM by −0.018 eV (−0.4%).", "DD-RSH-CAM's share of exact exchange comes from the electronic permittivity in r²SCAN, and wasn't made self-consistent. Fitted to the screening in the random-phase approximation on r²SCAN's bands, its inverse range is 1.30 Å⁻¹.", "The search can still miss a lower structure. In 91 settled defects of a random sample, twelve further random starting structures at each charge that they held lowered the least energy at some Fermi level by over 0.1 eV in 11, in r²SCAN's first supercell. The median of those falls was 0.4 eV (17% of the gap), and the largest 1.9 eV. Counting unstable charges too, 27 of 424 states fell by over 0.1 eV. This record's search had one more round than was tested there, and how often that still misses a structure wasn't measured.", "To scale any error here, 0.1 eV is 3% of this crystal's gap in HSE06. The tests and other runs of ours that the methods' notes cite mostly used earlier builds of the programs."], "on r²SCAN": ["Aligned by the mean electrostatic potential, HSE06's valence-band top lies 0.45 eV below r²SCAN's, and its conduction-band bottom 0.22 eV above r²SCAN's, whose gap is 2.70 eV with the supercell's settings. Unless it is said below, a deep level stays put while those edges move, so its depth changes by that edge's shift.", "With r²SCAN, VASP also relaxed the states that are stable or nearly so in a larger supercell, of 128 atoms whose images lie 15.2 Å apart, and corrected them likewise. That changed their energies by −0.01 eV at +1. The results include those changes, while the structures are the first cell's. Any other charge takes the change of the nearest one that was repeated. Counting from the valence-band top, the first cell alone gave (+1/0) shallow, about 0.038 eV from the conduction-band bottom by a hydrogen-like model.", "The level (+1/0) is shallow: no deeper state of its electron was found by a search that began in PBEsol, and a hydrogen-like model with a calculated band mass of 0.2 free-electron masses binds it by roughly 0.038 eV.", "At a charge of +1, it has 4 S at 2.33 to 2.36 Å and 6 Zn at 2.77 to 2.81 Å.", "From its element at 0 K, whatever else that would form, it costs 1.28 eV less.", "With the Fermi level less than 1.20 eV above the valence-band top its energy is below zero, so it would form until it had pushed the Fermi level back.", "HSE06 often makes so wide a gap too narrow, by a few tenths of an eV or, in the widest, by over 2 eV, so levels may lie further from one edge or both than is given, and one just inside the true gap may be missed. The edges' error also passes into the formation energies of charged states, and of those with a shallow or localised carrier.", "The chemical potentials rest on energies at 0 K in r²SCAN, by our DFT code, of the elements, the host and any competing phases, each relaxed within its symmetry and searched for lower magnetic states in small cells. Those phases were picked from lists of known and predicted crystals by earlier calculations and learned potentials' estimates, so one may have been missed. Unmeasured cells that seem to be only the host with a little of the guest weren't counted."], "on HSE06": ["Our DFT code then relaxed the perfect cell and two of the defect's structures in HSE06, on the same lattice. The perfect cell's atoms hardly moved. The valence-band top is the perfect cell's highest level, moved by HSE06's step from its k-point to the true top, and the gap of 3.4 eV is HSE06's by our DFT code.", "At each structure's end our DFT code searched for a lower electronic state, with the net spin free. The atoms were held in that search, so it can miss a state that is lower only once they have moved. For the states that count it found none more than 0.03 eV lower.", "With r²SCAN, VASP also relaxed the states that are stable or nearly so in a larger supercell, of 128 atoms whose images lie 15.2 Å apart, and corrected them likewise. That changed their energies by −0.01 eV at +1. HSE06 wasn't run in that cell, and its energies at those charges are given the same changes. Any other charge takes the change of the nearest one that was repeated.", "As the Fermi level rises through the gap, the defect's charge goes from +1 to 0. (+1/0) is shallow: no deeper state of its electron was found, and a hydrogen-like model with a calculated band mass of 0.2 free-electron masses binds it by roughly 0.038 eV. No negative state was found to be stable in the gap.", "Counting from the valence-band top, the study from r²SCAN's energies, in the same gap, has (+1/0) shallow, about 0.038 eV from the conduction-band bottom by a hydrogen-like model.", "At a charge of +1, it has 4 S at 2.31 to 2.34 Å and 6 Zn at 2.78 to 2.81 Å.", "In HSE06 some of the charge is in a band at a charge of 0, so that state is left out.", "The defect's own relaxation in HSE06 gained 0.00 eV at +1.", "These further numbers aren't settled. A state at a charge of 0 isn't counted, since some of the charge is in a band. If it is counted, then by HSE06's own states, at +1 and 0, (+1/0) lies 0.58 eV inside the conduction band. The energy of so spread an electron depends on the cell. At its one k-point, the perfect crystal's lowest empty level lies 0.96 eV above the conduction-band bottom, and the electron gains up to 0.12 eV by exchange with itself.", "A shallow level's depth isn't the hybrid's own, since the model takes the mass and permittivity that the study in r²SCAN used. HSE06 often makes so wide a gap too narrow, by a few tenths of an eV or, in the widest, by over 2 eV, so levels may lie further from one edge or both than is given, and one just inside the true gap may be missed."], "on DD-RSH-CAM": ["Our DFT code then relaxed the perfect cell and two of the defect's structures in DD-RSH-CAM, on the same lattice. The perfect cell's atoms hardly moved. The valence-band top is the perfect cell's highest level, moved by DD-RSH-CAM's step from its k-point to the true top, and the gap of 4.1 eV is DD-RSH-CAM's by our DFT code. DD-RSH-CAM's share of exact exchange falls from 100% at short range to 18% at long range, which is the inverse of the crystal's electronic permittivity, and is half way between at 0.4 Å.", "At each structure's end our DFT code searched for a lower electronic state, with the net spin free. The atoms were held in that search, so it can miss a state that is lower only once they have moved. For the states that count it found none more than 0.03 eV lower.", "With r²SCAN, VASP also relaxed the states that are stable or nearly so in a larger supercell, of 128 atoms whose images lie 15.2 Å apart, and corrected them likewise. That changed their energies by −0.01 eV at +1. DD-RSH-CAM wasn't run in that cell, and its energies at those charges are given the same changes. Any other charge takes the change of the nearest one that was repeated.", "As the Fermi level rises through the gap, the defect's charge goes from +1 to 0. (+1/0) is shallow: no deeper state of its electron was found, and a hydrogen-like model with a calculated band mass of 0.2 free-electron masses binds it by roughly 0.038 eV. No negative state was found to be stable in the gap.", "Counting from the valence-band top, the study from r²SCAN's energies, in HSE06's gap of 3.4 eV, has (+1/0) shallow, about 0.038 eV from the conduction-band bottom by a hydrogen-like model.", "At a charge of +1, it has 4 S at 2.30 to 2.33 Å and 5 Zn at 2.79 Å.", "In DD-RSH-CAM some of the charge is in a band at a charge of 0, so that state is left out.", "The defect's own relaxation in DD-RSH-CAM gained 0.01 eV at +1.", "These further numbers aren't settled. A state at a charge of 0 isn't counted, since some of the charge is in a band. If it is counted, then by DD-RSH-CAM's own states, at +1 and 0, (+1/0) lies 0.40 eV inside the conduction band. The energy of so spread an electron depends on the cell. At its one k-point, the perfect crystal's lowest empty level lies 1.00 eV above the conduction-band bottom, and the electron gains up to 0.32 eV by exchange with itself.", "A shallow level's depth isn't the hybrid's own, since the model takes the mass and permittivity that the study in r²SCAN used."]}, "run_times": ["HSE06 single point, with a search for lower states, in our DFT code (54 atoms): 135 s on 8 vCPUs (AMD EPYC).", "HSE06 relaxation, with a search for lower states, in our DFT code, 3 runs (54 to 55 atoms): 72 to 213 s each on 8 vCPUs (AMD EPYC, Intel Xeon).", "HSE06 band edges of the host in our DFT code (2 atoms): 4 s on 16 vCPUs (AMD EPYC).", "DD-RSH-CAM single point, with a search for lower states, in our DFT code (54 atoms): 184 s on 8 vCPUs (AMD EPYC).", "DD-RSH-CAM relaxation, with a search for lower states, in our DFT code, 3 runs (54 to 55 atoms): 77 to 456 s each on 8 vCPUs (AMD EPYC, Intel Xeon).", "DD-RSH-CAM band edges of the host in our DFT code (2 atoms): 7 s on 16 vCPUs (AMD EPYC).", "HSE06 single point of a reference in our DFT code (1 atoms): 7 s on 8 vCPUs (AMD EPYC).", "r²SCAN single point, with a search for lower states, in our DFT code, 2 runs (54 to 55 atoms): 62 to 68 s each on 8 vCPUs (Intel Xeon).", "r²SCAN single point of a reference in our DFT code (1 atoms): 4 s on 8 vCPUs (AMD EPYC)."]}